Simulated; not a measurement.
{"formula": "MgMoO4", "space_group": "C2/m", "property": "point defect", "of": {"defect": "F on O's site", "site": ["O", "8j", 0.1419, 0.3555, 0.6084]}, "method": {"name": "r²SCAN supercell at one k-point, searched from several starting structures in PBEsol, corrected for its size, and set against HSE06's band edges", "program": "VASP 6.6.1, with our DFT code for the band edges and the permittivity, our DFT code for the search for higher spins, and pydefect 0.10.1 for the correction", "known_error": "Twenty donors' levels were 0.15 eV from measured ones on average, but the seven deeper than 0.1 eV were 0.4 off and the worst 1.4; formation energies were 0.5 eV off for Schottky and Frenkel pairs, nearly all in halides, and a like calculation of neutral oxygen vacancies was 0.8 eV off."}, "notes": ["Charges from +1 to −1 were calculated, in a supercell of 96 atoms whose images lie 10.6 Å apart. There, at one mean-value k-point, away from Γ, VASP relaxed eleven defect structures with PBEsol, and then, with r²SCAN, the best at each charge that the defect held. A relaxation stops, often at its first step in the second functional, once it is predicted to gain under 4 meV more in the first or 8 meV in the second, and that gain is counted. One that runs out of steps may have up to 50 meV left. The size correction (after Kumagai and Oba) uses a static permittivity of 6.8 to 7.3 by axis. Of three sites it is on the one that is lowest at a charge of +1, by 0.40 and 0.67 eV in PBEsol. Its other charges were started only there, and on another site its levels may differ. Of the five sites that O has, only three were calculated.", "The remaining notes are on the crystal's structure and ground state.", "In a wide-gap oxide of Ti, V, Nb, Ta, Mo or W, the gap in r²SCAN is typically 0 to 15% below the measured edge of absorption, by our tests."], "caution": "Some of these results are doubtful; see the notes after them.", "structure": {"cell": {"a": 10.289, "b": 9.276, "c": 7.042, "beta": 107.12}, "sites": [["Mg", "4g", 0, 0.1793, 0], ["Mg", "4i", 0.201, 0, 0.3579], ["Mo", "4h", 0, 0.2496, 0.5], ["Mo", "4i", 0.2697, 0, 0.905], ["O", "4i", 0.1407, 0, 0.0392], ["O", "4i", 0.1995, 0, 0.6453], ["O", "8j", 0.0417, 0.1527, 0.3037], ["O", "8j", 0.1343, 0.3441, 0.0282], ["O", "8j", 0.1419, 0.3555, 0.6084]], "relaxed_in": "r²SCAN", "starting_structure": "a measured one from the Crystallography Open Database"}, "values": {"host_band_gap_eV": 5.2, "stable_charges": [1, 0], "further_charges_may_be_stable": true, "transition_levels": [{"charges": "+1/0", "above_valence_band_eV": 3.51, "below_conduction_band_eV": 1.68}], "formation_energy_with_fermi_level_at_valence_band_top_eV": {"+1": -2.06, "0": 1.45}, "formation_energy_with_fermi_level_in_mid_gap_eV": 0.54, "growth_for_these_energies": {"favours_the_defect": "most", "chemical_potentials_from_elements_at_0_K_eV": {"F": -3.57, "O": -2.12}, "in_equilibrium_with": ["solid MgF₂ from the Materials Project", "solid MoO₂ from the Materials Project"]}, "unpaired_electrons": {"+1": 0, "0": 1}, "capture_of_a_carrier": {"charge_before": 0, "captures": "hole", "zero_phonon_line_eV": 3.51, "relaxation_energy_eV": 1.0, "mean_phonon_energy_meV": 82, "huang_rhys_factor": 12.2, "classical_barrier_to_nonradiative_capture_eV": 1.59, "emission_peak_if_radiative_eV": 2.52, "emission_width_at_300_K_eV": 0.7}}, "ground_state": {"method": "r²SCAN", "program": "our DFT code", "energy_above_hull_meV_per_atom": 0, "magnetic_order": "none"}, "notes_on_the_results": {"notes": ["Aligned by the mean electrostatic potential, HSE06's valence-band top lies 0.72 eV below r²SCAN's, and its conduction-band bottom 0.38 eV above r²SCAN's, whose gap is 4.10 eV with the supercell's settings. Unless it is said below, a deep level stays put while those edges move, so its depth changes by that edge's shift.", "At a charge of +1, it has 1 Mo at 1.92 Å and 1 Mg at 2.26 Å, where O had 1 Mo at 1.74 Å and 1 Mg at 2.06 Å. At a charge of 0, with one unpaired electron and 82% of the atoms' spin on one Mo, it has 1 Mo at 2.02 Å and 1 Mg at 2.07 Å, where O had 1 Mo at 1.74 Å and 1 Mg at 2.06 Å. At a charge of −1, with two unpaired electrons and 84% of the atoms' spin on one Mo, it has 1 Mg at 1.96 Å and 1 Mo at 2.07 Å, where O had 1 Mo at 1.74 Å and 1 Mg at 2.06 Å, and lies 0.3 Å off the site.", "Where a closed shell's last filled and first empty orbitals lay close in energy and were at least partly localised, our DFT code relaxed it in r²SCAN both without spin and as a triplet. For the charge of −1, where they lay 0.21 eV apart, the triplet was then relaxed in VASP too, and there it lies 0.25 eV lower than the closed shell, and so takes its place. No state with opposed spins and no net moment was sought.", "At a charge of 0 the defect can capture a hole from the valence-band top, which frees 3.51 eV. The atoms then move, by 2.5 amu^½ Å in mass-weighted distance, and give 1.00 eV to phonons, so the emission peaks at 2.52 eV. Of that relaxation, 0.29 eV is the correction for the cell's size, mostly for the ions' polarisation beyond it. The motion and its forces are only those within the cell. By the forces that set off that motion, the phonons' mean energy is 82 meV, and so the Huang–Rhys factor is 12. That makes the band 0.67 eV wide at half its height in the cold, and 0.70 eV at 300 K. The two states' parabolas cross 1.6 eV up, which is the classical barrier to capture without light. Any error in HSE06's gap passes into these energies. Stiff modes rule the phonons' mean energy, so the Huang–Rhys factor is a lower bound. The hole is taken from its band's edge, though by this method it first traps itself in this crystal, by 0.75 eV, which would lower the zero-phonon line by as much. In our tests in GaN, this method's emission peaks were 0.15 to 0.9 eV too low.", "At a charge of −1, but for the move of the conduction-band bottom to HSE06's, electrons are bound hardly more deeply than in the perfect crystal, if at all, and may lie on the host. So that charge isn't counted. Whether a charge more negative than 0 is stable isn't known, since that turns on an energy that this method can't give.", "These numbers aren't settled, and are only for information. With the Fermi level at the valence-band top, the formation energy came out at 6.42 eV at a charge of −1. Counted from the valence-band top, the runs put the level (0/−1) at 4.97 eV.", "F₂ and O₂ are taken as no richer than at 1000 K and 1 bar, and all else is at 0 K. With the Fermi level less than 2.06 eV above the valence-band top its energy is below zero, so it would form until it had pushed the Fermi level back.", "Each charge's spin was chosen in PBEsol, unless a triplet was run as above, and at a k-point that splits degenerate levels, so a higher one may be the true one. Only the nearest neighbours are listed, so longer bonds may be left out. In such a compound of Mo, HSE06's gap may be too wide as well as too narrow, and the levels' depths err with it. The edges' error also passes into the formation energies of charged states, and of those with a shallow or localised carrier."]}, "run_times": {"this_property": ["Our DFT code, r²SCAN single point (24 atoms, 36 k-points): 21 s on 4 vCPUs (Intel Xeon Platinum 8259CL).", "Our DFT code, HSE06 single point with band energies (24 atoms, 18 k-points, bands at 5 k-points): 87 s on 16 vCPUs (AMD EPYC).", "Our DFT code, r²SCAN single point with band energies (24 atoms, 75 k-points, bands at 4 k-points): 7 s on 16 vCPUs (AMD EPYC).", "Our DFT code, r²SCAN DFPT Γ-point phonons, permittivity and Born charges with their ground state (24 atoms, 36 k-points, further k-points of its own for the field's response): 3.5 min on 4 vCPUs (Intel Xeon Platinum 8375C).", "pydefect, finite-size charge corrections, 14 runs: 2 to 4 s each on 4 vCPUs, summing to 37 s.", "Our DFT code, r²SCAN relaxation of a supercell's atoms, to compare its spins, 2 runs (96 atoms, 1 k-point): 73 s (2 steps) and 7.2 min (spin-polarised, 5 steps) on 4 vCPUs (Intel Xeon).", "Its runs, timed or not, include those on the perfect crystal, and any on an element, but not those behind its hull of competing phases."]}}